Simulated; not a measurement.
{"formula": "Ni5SnS2", "space_group": "I4/mmm", "property": "one free layer's structure and bands, and the energy to peel it off the crystal", "method": {"name": "r²SCAN+rVV10", "program": "dft", "known_error": "Layers with moments or a Hubbard U are all but untested against measurement, and in our tests of r²SCAN+rVV10 on others its exfoliation energies lay within the wide scatter of measurements for three crystals and 35% under the one measurement for a fourth, and of gapless layers only graphene has been compared, whose work function it put 0.3 eV too low."}, "notes": ["The layer's values leave out spin–orbit coupling.", "The free layer keeps the order of spins that it has within the crystal, and no other was tried.", "r²SCAN can give a metal moments that the real one lacks, so the layer's may be false, and so may the bands that it has with them.", "The shortest contact between the crystal's layers is S–S.", "The layer was relaxed with about 14 Å of vacuum between its images, keeping its symmetry, and wasn't tested for distortions or unstable vibrations. Its cell is converged to about 0.3% by its stress, with any steps made between relaxations in fixed cells.", "The space group and the ground state are the bulk crystal's, as are the sizes of the errors in the later notes, though their warnings about the method hold for the layer too."], "caution": "The crystal's structure or ground state is in some doubt; see the notes after the results.", "values": {"exfoliation_energy_meV_per_Å2": 29.4, "exfoliation_energy_meV_per_atom": 49, "layer_band_gap_eV": 0.0, "layer_states_at_fermi_level_per_eV_per_atom": 0.4, "layer_work_function_eV": 5.32, "layer_magnetic_order": "antiferromagnetic", "layer_thickness_between_outermost_nuclei_Å": 6.21, "layer_strain_when_freed_percent": 0.0, "layer_spacing_in_the_crystal_Å": 8.64, "shortest_contact_between_layers_Å": 3.54}, "structure": {"free_layer": {"layer_group_in_its_standard_setting": "p4/mmm", "cell": {"a": 3.635, "b": 3.635, "gamma": 90.0}, "columns": ["element", "x", "y", "height_Å", "moment_within_its_sphere_μB"], "atoms": [["Ni", 0.0, 0.5, -1.887, -0.33], ["Ni", 0.5, 0.0, -1.887, -0.33], ["Ni", 0.0, 0.0, 0.0, 0.0], ["Ni", 0.0, 0.5, 1.887, 0.33], ["Ni", 0.5, 0.0, 1.887, 0.33], ["Sn", 0.5, 0.5, 0.0, 0.0], ["S", 0.0, 0.0, -3.104, -0.05], ["S", 0.0, 0.0, 3.104, 0.05]], "relaxed_in": "r²SCAN+rVV10"}, "bulk_crystal": {"cell": {"a": 3.635, "c": 17.271}, "sites": [["Ni", "2a", 0, 0, 0], ["Ni", "8g", 0, 0.5, 0.1092], ["Sn", "2b", 0, 0, 0.5], ["S", "4e", 0, 0, 0.1796]], "relaxed_in": "r²SCAN+rVV10", "starting_structure": "a guess, made by putting other elements into a known structure and scaling its cell"}}, "ground_state": {"method": "r²SCAN+rVV10", "program": "dft", "energy_above_hull_meV_per_atom": 24, "magnetic_order": "antiferromagnetic", "kind_of_order_is_decided_in_this_method": false}, "notes_on_the_results": {"notes": ["The remaining notes are on the crystal's structure and ground state.", "The magnetic order is undecided, since the lowest states are too close to rank with confidence. DFT often gives a metal weak moments that the real one lacks, so this one's may not be real."]}, "run_times": {"this_property": ["r²SCAN+rVV10 single point, 2 runs (8 atoms, 1,800 k-points, spin-polarised): 60 to 85 s each on 16 vCPUs (AMD EPYC).", "r²SCAN+rVV10 single point, 2 runs (8 atoms, 225 k-points, spin-polarised, cell with vacuum): 36 to 38 s each on 4 vCPUs (AMD EPYC).", "r²SCAN+rVV10 relaxation in a fixed cell, 2 runs (8 atoms, 225 k-points, spin-polarised, cell with vacuum): 15 s (3 steps) and 21 s (4 steps) on 16 vCPUs (AMD EPYC).", "r²SCAN+rVV10 single point with band energies (8 atoms, 225 k-points, bands at 100 k-points, spin-polarised, cell with vacuum): 33 s on 16 vCPUs (AMD EPYC).", "Together these used 62 vCPU-minutes."]}}